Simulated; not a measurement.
{"formula": "CaGdO2", "space_group": "R-3m", "property": "band gap", "method": {"name": "HSE06, without phonons or spin–orbit coupling", "program": "dft", "known_error": "In our tests HSE06 left no gap in two magnets that are measured to have one of about 1 eV or more."}, "notes": ["The calculation keeps the crystal's symmetry, so it could miss a gap that needs orbitals or charges to order, or atoms to pair.", "The remaining notes are on the crystal's structure and ground state.", "Without a U, r²SCAN can turn an insulating oxide or halide with moments into a metal.", "r²SCAN can choose the wrong magnetic order in a metal."], "caution": "The crystal's structure or ground state is in some doubt; see the notes after the results.", "structure": {"cell": {"a": 3.387, "c": 17.025}, "sites": [["Ca", "3a", 0, 0, 0], ["Gd", "3b", 0, 0, 0.5], ["O", "6c", 0, 0, 0.2521]], "relaxed_in": "r²SCAN", "starting_structure": "a calculated one from the Alexandria database"}, "values": {"band_gap_eV": 0.0}, "ground_state": {"method": "r²SCAN", "program": "dft", "energy_above_hull_meV_per_atom": 111, "band_gap_eV": 0.0, "magnetic_order": "antiferromagnetic"}, "notes_on_the_results": {"notes": ["The remaining notes are on the crystal's structure and ground state.", "In its magnetic order, a distortion strains the crystal by up to 0.3% and shifts atoms by up to 0.01 Å, which is averaged out in the structure that is given."]}, "run_times": {"this_property": ["HSE06 single point with band energies, 2 runs (16 atoms, 72 k-points, bands at 10 k-points, spin-polarised): 13 min each on 16 vCPUs (AMD EPYC).", "PBEsol+U single point, 2 runs (16 atoms, 20 k-points, spin-polarised): 9 to 12 s each on 4 vCPUs (AMD EPYC).", "PBEsol+U search for the lowest filling of the orbitals (16 atoms, 20 k-points, spin-polarised, light settings): 60 s on 4 vCPUs (AMD EPYC).", "Together these used 6.9 vCPU-hours."]}}